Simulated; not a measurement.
{"formula": "ScMgZrTi", "space_group": "P4mm", "property": "orbital make-up of the electronic states", "method": {"name": "r²SCAN, with Löwdin's projections of the states", "program": "our DFT code", "known_error": "In our tests on 61 crystals, our DFT code and VASP agreed within 0.05 eV on a centre and 1 point on a share nine times in ten, but another choice of orbitals often changes a share by 10 to 60% of itself, and typically moves a centre by 0.1 eV, or by 0.3 for an early metal's d and 0.7 for a metal's p."}, "notes": ["Our DFT code projects the states on free atoms' orbitals, made orthogonal by Löwdin's method, and our own script averages over energy, so counts and shares are approximate.", "A shell's centre is the mean energy of the middle 80% of its filled states, over all its element's atoms, and its marks are the means around their 10% and 90% points. Its count includes its share of the bonds, so a formally empty shell has one too.", "Energies are from the Fermi level, and states are counted down to −17 eV. A shell may have gaps between its marks, so its centre is a mean and needn't be a level. Weight in a distant band can pull a mark far out, and the centre too.", "Densities of states are of both spins, and are converged to about 5%, except beside narrow peaks and in dips. Those at the Fermi level are averaged over about 0.1 eV, so beside a steep edge they take in its tail.", "The rest of the states lies in shells that aren't named, such as most elements' outer s, or in no orbital, as between the atoms. Most metals' empty p shells aren't projected on, so their neighbours' counts and shares take in part of that weight.", "The d shell of Sc is wide enough to take in part of the neighbours' states, so its weight in the filled states and at the Fermi level can be too high."], "caution": "The crystal's structure or ground state is in some doubt; see the notes after the results.", "values": {"filled_shells": {"Sc 3d": {"electrons_per_atom": 2.0, "centre_eV": -0.99, "lower_mark_eV": -2.4, "upper_mark_eV": -0.2}, "Zr 4d": {"electrons_per_atom": 3.4, "centre_eV": -1.39, "lower_mark_eV": -2.7, "upper_mark_eV": -0.3}, "Ti 3d": {"electrons_per_atom": 2.8, "centre_eV": -1.14, "lower_mark_eV": -2.2, "upper_mark_eV": -0.3}}, "states_at_the_fermi_level_per_eV_per_atom": 0.76, "mean_states_per_eV_per_atom_in_ranges_from_the_fermi_level": {"−1.5 to 0 eV": 1.1, "−0.3 to 0 eV": 0.92, "0 to 0.3 eV": 0.97, "0 to 1.5 eV": 1.3}, "shares_at_the_fermi_level_percent": {"Sc 3d": 30, "Zr 4d": 24, "Ti 3d": 23, "the rest": 23}, "states_at_the_fermi_level_per_eV_per_atom_of_its_element": {"Sc 3d": 0.92, "Zr 4d": 0.73, "Ti 3d": 0.7}}, "structure": {"cell": {"a": 3.067, "c": 9.315}, "sites": [["Sc", "1a", 0, 0, 0], ["Mg", "1b", 0.5, 0.5, 0.2712], ["Zr", "1a", 0, 0, 0.542], ["Ti", "1b", 0.5, 0.5, 0.7638]], "relaxed_in": "r²SCAN", "starting_structure": "a calculated one from the Alexandria database"}, "ground_state": {"method": "r²SCAN", "program": "our DFT code", "energy_above_hull_meV_per_atom": 66, "magnetic_order": "antiferromagnetic", "kind_of_order_is_decided_in_this_method": false}, "notes_on_the_results": {"notes": ["Within 1.5 eV of the Fermi level the density of states, per eV and atom and averaged over about 0.1 eV, is highest (1.87) at +1.10 eV. Within 1.5 eV of the Fermi level it is lowest (0.76) at the Fermi level.", "The remaining notes are on the crystal's structure and ground state.", "The magnetic order is undecided, since the lowest states are too close to rank with confidence. DFT often gives a metal weak moments that the real one lacks, so this one's may not be real."]}, "run_times": {"this_property": ["Our DFT code, r²SCAN single point with density of states (8 atoms, 432 k-points, 1,764-point k-mesh for the density of states, spin-polarised): 38 s on 16 vCPUs (AMD EPYC)."]}}